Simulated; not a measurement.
{"formula": "Cu3OF5", "space_group": "P-1", "property": "electric field gradients and quadrupole couplings", "method": {"name": "r²SCAN", "program": "dft", "known_error": "In our tests on 74 crystals, none a known magnet or with a U, 83 quadrupole couplings lay typically 10% from the measured ones, but small ones can be far off, and in four salts with nearly degenerate d orbitals Fe's Mössbauer splittings were mostly 1.6 to 3 times too large."}, "notes": ["The gradients are for atoms at rest. Vzz is the tensor's principal value of largest size. A coupling is the size of eQVzz/h, for the isotope's tabulated quadrupole moment Q (Stone, IAEA, INDC(NDS)-0833, 2021). A site's number counts its element's sites in the structure's order.", "The gradients are those of the magnetic state, whose order, uneven filling of the orbitals or slight distortion can give a site a gradient or an asymmetry that the structure's symmetry forbids. Where it makes a site's atoms differ, the largest is given. An NQR line leaves out the hyperfine field of that order, which would split it.", "The remaining notes are on the crystal's structure and ground state.", "Without a U, r²SCAN can turn an insulating oxide or halide with moments into a metal.", "r²SCAN can give a metal moments that are too large, or that the real one lacks, and can choose the wrong order."], "caution": "The crystal's structure or ground state is in some doubt; see the notes after the results.", "structure": {"cell": {"a": 4.723, "b": 5.601, "c": 7.482, "alpha": 87.26, "beta": 91.62, "gamma": 93.14}, "sites": [["Cu", "1a", 0, 0, 0], ["Cu", "1e", 0.5, 0.5, 0], ["Cu", "2i", 0.0147, 0.3643, 0.6781], ["Cu", "2i", 0.4824, 0.8325, 0.6666], ["O", "2i", 0.3339, 0.5436, 0.771], ["F", "2i", 0.1885, 0.646, 0.1026], ["F", "2i", 0.1703, 0.0625, 0.7677], ["F", "2i", 0.1711, 0.3615, 0.4375], ["F", "2i", 0.3138, 0.8603, 0.4267], ["F", "2i", 0.3177, 0.1463, 0.1066]], "relaxed_in": "r²SCAN", "starting_structure": "a calculated one from the Materials Project"}, "values": {"sites": {"Cu1": {"Vzz_1e21_V_per_m2": -18.3, "asymmetry": 0.32, "Vzz_axis": "at 90° to its shortest bond (to F)", "isotope": "63Cu", "quadrupole_coupling_size_MHz": 97.5, "highest_NQR_line_MHz": 49.6}, "Cu2": {"Vzz_1e21_V_per_m2": -17.5, "asymmetry": 0.45, "Vzz_axis": "at 87° to its shortest bond (to O)", "isotope": "63Cu", "quadrupole_coupling_size_MHz": 93.3, "highest_NQR_line_MHz": 48.2}, "Cu3": {"Vzz_1e21_V_per_m2": -1.91, "asymmetry": 0.66, "Vzz_axis": "at 34° to its shortest bond (to O)", "isotope": "63Cu", "quadrupole_coupling_size_MHz": 10.2, "highest_NQR_line_MHz": 5.44}, "Cu4": {"Vzz_1e21_V_per_m2": -14.6, "asymmetry": 0.24, "Vzz_axis": "at 84° to its shortest bond (to O)", "isotope": "63Cu", "quadrupole_coupling_size_MHz": 77.6, "highest_NQR_line_MHz": 39.2}, "O": {"Vzz_1e21_V_per_m2": -13.3, "asymmetry": 0.42, "isotope": "17O", "quadrupole_coupling_size_MHz": 8.26, "highest_NQR_line_MHz": 2.4}, "F1": {"Vzz_1e21_V_per_m2": 14.9, "asymmetry": 0.56}, "F2": {"Vzz_1e21_V_per_m2": -11.6, "asymmetry": 0.25}, "F3": {"Vzz_1e21_V_per_m2": -11.3, "asymmetry": 0.08}, "F4": {"Vzz_1e21_V_per_m2": -10.8, "asymmetry": 0.17}, "F5": {"Vzz_1e21_V_per_m2": 13.1, "asymmetry": 0.53}}}, "ground_state": {"method": "r²SCAN", "program": "dft", "energy_above_hull_meV_per_atom": 79, "magnetic_order": "ferrimagnetic", "kind_of_order_is_decided_in_this_method": false}, "notes_on_the_results": {"notes": ["By Löwdin's projections, Cu1's d orbitals hold 9.18 electrons, and dxy + dx²−y² − (dxz + dyz)/2 − dz² is −0.69, with z along the axis of Vzz; Cu2's d orbitals hold 9.16 electrons, and dxy + dx²−y² − (dxz + dyz)/2 − dz² is −0.66, with z along the axis of Vzz; Cu4's d orbitals hold 9.15 electrons, and dxy + dx²−y² − (dxz + dyz)/2 − dz² is −0.50, with z along the axis of Vzz. These counts move charge from anions to cations, so they compare only between sites with like neighbours, and to about 0.03 electron. A positive imbalance makes Vzz more positive, but uneven p orbitals, which aren't counted, often outweigh it.", "At O, F1, F2, F3, F4 and F5, a coarser mesh of k-points may change the gradient by up to a quarter, or by 0.04 × 10²¹ V/m² where it is small.", "The remaining notes are on the crystal's structure and ground state.", "Another structure of this formula, one from the Materials Project in space group P-1 too but with its atoms arranged differently, lies 8 meV per atom below the crystal.", "The magnetic order is undecided, since the lowest states are too close to rank with confidence."]}, "run_times": {"this_property": ["r²SCAN single point with electric field gradients, 2 runs (18 atoms, spin-polarised): 2.3 min (480 k-points) and 4.4 min (980 k-points) on 16 vCPUs (AMD EPYC).", "r²SCAN single point (18 atoms, 540 k-points, spin-polarised): 97 s on 16 vCPUs (AMD EPYC).", "Together these used 2.2 vCPU-hours."]}}